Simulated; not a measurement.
{"formula": "Ag2ZnGeSe4", "space_group": "I-4", "property": "point defect", "of": {"defect": "Al on Ge's site"}, "method": {"name": "HSE06 supercell at one k-point, with the atoms held where r²SCAN left them after a search in PBEsol, and corrected for its size", "program": "VASP 6.6.1, with our DFT code for the band gap and the permittivities, and pydefect 0.10.1 for the correction", "known_error": "Only two deep acceptors' levels were checked, which were 0.06 and 0.13 eV deeper than measured."}, "notes": ["Charges from +1 to −1 were calculated, in a supercell of 48 atoms whose images lie 11.0 Å apart. There, at one mean-value k-point, away from Γ, VASP relaxed nine defect structures with PBEsol, and then, with r²SCAN, the best at each charge that the defect held. A relaxation stops, often at its first step in the second functional, once it is predicted to gain under 4 meV more in the first or 8 meV in the second, and that gain is counted. One that runs out of steps may have up to 50 meV left. The size correction (after Kumagai and Oba) uses a static permittivity of 11.1 to 11.2 by axis.", "Only the nearest neighbours are listed, so longer bonds may be left out.", "The remaining notes are on the crystal's structure and ground state.", "r²SCAN puts Cu's and Ag's filled d levels too high, so such a compound's gap is typically 0.6 to 1.1 eV too narrow, and can close."], "caution": "Some of these results are doubtful; see the notes after them.", "structure": {"cell": {"a": 6.005, "c": 11.012}, "sites": [["Ag", "2a", 0, 0, 0], ["Ag", "2c", 0, 0.5, 0.25], ["Zn", "2b", 0, 0, 0.5], ["Ge", "2d", 0, 0.5, 0.75], ["Se", "8g", 0.2171, 0.2576, 0.6261]], "relaxed_in": "r²SCAN", "starting_structure": "a guess, made by putting other elements into another crystal's structure, and relaxing or resizing it with learned potentials"}, "values": {"host_band_gap_eV": 1.26, "stable_charges": [0, -1], "transition_levels": [{"charges": "0/-1", "above_valence_band_eV": null, "below_conduction_band_eV": null}]}, "ground_state": {"method": "r²SCAN", "program": "our DFT code", "energy_above_hull_meV_per_atom": 0, "magnetic_order": "none"}, "notes_on_the_results": {"notes": ["VASP then ran HSE06 on three of the defect's structures and on the perfect cell, with the atoms held. Those are the states that were stable in r²SCAN or might become so, and the hybrid hasn't tested any other charge. The valence-band top is the perfect cell's highest level, moved by r²SCAN's step from its k-point to the true top, and the gap of 1.3 eV is HSE06's by our DFT code.", "A carrier is widely spread in the hybrid. In so small a cell its exchange with itself and the size correction then make its level too deep, so that isn't settled. In our tests such acceptors came out 0.15 to 0.35 eV deeper than measured.", "As the Fermi level rises through the gap, the defect's charge goes from 0 to −1. (0/−1) isn't settled, and came out 0.09 eV above the valence-band top and 1.17 eV below the conduction-band bottom. No positive state was found to be stable in the gap (though the crossing (+1/0) lies only 0.26 eV inside the valence band).", "Counting from the valence-band top, the study from r²SCAN's energies, in the same gap, has (0/−1) shallow, about 0.045 eV from the valence-band top by a hydrogen-like model.", "At a charge of −1, it has 4 Se at 2.38 Å, where Ge had 4 Se at 2.38 Å. At a charge of 0, with one unpaired electron, it has 4 Se at 2.39 Å, where Ge had 4 Se at 2.38 Å.", "At a charge of 0 a carrier has a wide orbital, which in so small a cell gains up to 0.11 eV too much by exchange with itself, so it may be bound that much less."]}, "run_times": {"this_property": ["Our DFT code, r²SCAN single point (8 atoms, 4×4×4 k-mesh): 9 s on 4 vCPUs (AMD EPYC).", "Our DFT code, HSE06 single point with band energies (8 atoms, 75 k-points, bands at 2 k-points): 84 s on 16 vCPUs (AMD EPYC).", "Our DFT code, r²SCAN single point with band energies (8 atoms, 5×5×5 k-mesh, bands at 4 k-points): 14 s on 4 vCPUs (AMD EPYC).", "Our DFT code, r²SCAN DFPT Γ-point phonons, permittivity and Born charges with their ground state (8 atoms, 200 k-points, further k-points of its own for the field's response): 1.9 min on 16 vCPUs (AMD EPYC).", "pydefect, finite-size charge corrections, 10 runs: 2 to 3 s each on 4 vCPUs, summing to 24 s.", "Its runs, timed or not, include those on the perfect crystal, and the semilocal search for the defect's structures."]}}